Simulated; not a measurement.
{"formula": "Ba2IrAgC", "space_group": "P4/mmm", "property": "Bader charges", "method": {"name": "r²SCAN, with Bader's analysis of the density", "program": "our DFT code", "known_error": "In our tests on over 100 crystals, our DFT code's and VASP's mean charges of an element differed by 0.01 e in the median, and by about 0.3 e at most, in perchlorates, where our DFT code's match a calculation with all the electrons."}, "notes": ["A Bader charge is not an oxidation state: in a salt it's usually smaller, and in an alloy it also counts how the atoms share the space.", "Our own script averages the atoms' charges, and gives any maximum of the density on a bond between two like atoms of a non-metal or metalloid to those atoms.", "Electrons between the atoms, as in an electride, count as an atom's unless the density has a maximum there.", "The values leave out spin–orbit coupling."], "structure": {"cell": {"a": 5.874, "c": 3.864}, "sites": [["Ba", "2e", 0, 0.5, 0.5], ["Ir", "1a", 0, 0, 0], ["Ag", "1c", 0.5, 0.5, 0], ["C", "1b", 0, 0, 0.5]], "relaxed_in": "r²SCAN", "starting_structure": "a calculated one from the Alexandria database"}, "values": {"mean_charges_e": {"Ba": 1.29, "Ir": -0.6, "Ag": -0.82, "C": -1.15}, "mean_basin_volumes_Å3": {"Ba": 27.2, "Ir": 30.4, "Ag": 34.7, "C": 13.9}}, "ground_state": {"method": "r²SCAN", "program": "our DFT code", "energy_above_hull_meV_per_atom": 34, "magnetic_order": "none"}, "run_times": {"this_property": ["Our DFT code, r²SCAN single point with Bader charges (5 atoms, 648 k-points): 39 s on 4 vCPUs (Intel Xeon)."]}}